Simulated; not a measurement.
{"material": "rutile TiO₂, as a (100) film at +2% biaxial strain", "wanted": "its permittivity, soft modes and gap, as a capacitor's dielectric", "series": ["rutile TiO₂, as a (hkl) film at +2% biaxial strain: the film's plane changes", "rutile TiO₂, as a (100) film under biaxial strain: the strain changes"], "method": "Plane-wave PAW DFT in VASP 6.6.1 (a patched build, r10), at 0 K and without spin, in a neutral periodic cell, Ti₈O₁₆. It has a cutoff of 600 eV, mostly the GW potentials, a correction for Pulay stress, and 16 k-points, moved a quarter of a step off Γ. The learned potential PET-MAD searched for distortions from 33 shaken starts, and PBEsol relaxed its lowest minimum. As that was polar, PBEsol also relaxed three starts with rutile's vibration at (½, ½, ¼) in place of the polar shift, of which none ended clearly lower. Since a modulated form came close, r²SCAN+rVV10 and the LDA relaxed it too, and it ended no more than 0.2 meV per formula unit lower. Each functional relaxed the atoms and the lattice itself, and went on downhill wherever a vibration at Γ was unstable, alone or with a strain, whose stiffness was taken from the learned potential. So only distortions with this cell's period were tried. The film is a bulk cell with no surfaces, which can stretch and shear out of its plane. Its strain is counted from the stress-free cell's lattice in the same functional, made tetragonal at its own volume, and is positive in tension. Force constants are by central differences: along all 69 directions in PBEsol, and along the soft and polar ones (15 in r²SCAN+rVV10 and 23 in the LDA) in the others, with PBEsol's between the rest. Optical permittivities and Born charges are by perturbation theory, which VASP doesn't have for meta-GGAs. So each permittivity that is labelled r²SCAN+rVV10 has that functional's structure and forces, but PBEsol's optical part and Born charges on that structure. For fields of 1 MV/cm, the atoms are relaxed at fixed strain under the field's forces on their zero-field Born charges, with the symmetry that the field leaves. Gaps are on a finer mesh through Γ. A hybrid's is for the r²SCAN+rVV10 structure, as PBEsol's gap there plus the hybrid's change from it on a coarse mesh. The dielectric-dependent hybrid is PBE0 with its share of exact exchange set to 1 over PBEsol's mean optical permittivity there.", "definitions": "Permittivities are relative and at fixed strain, for one domain with classical ions at 0 K, and have no part from moving walls, hopping defects or carriers. a, b and c are the conventional axes of the ideal rutile structure, as this cell deforms them. Where it shears them, values along a, b and c are along the three perpendicular directions that lie nearest to them. A mean is a third of the trace. A numerical range is for every force constant being 0.1 eV/Å² stiffer or softer, and a permittivity is given as over a value where a direction that carries a dipole is too flat to resolve. The permittivity between two fields is the change in electric displacement over the change in field, each applied to the relaxed cell. An axis's soft mode is the lowest transverse vibration that gives at least a tenth of the ions' permittivity along it, or else the one that gives most. Where several give about a tenth, a slight change in the forces can change which that is. Even with no strain, a film's plane can split equal vibrations, and so their share. A negative frequency is an imaginary one. A polar distortion is one that allows a polarisation which the ions on their ideal sites wouldn't, and may be only a dopant's off-centring. Shifts are from the nearest ideal sites, less the anions' mean shift. Their polarisation has no part from the electrons, and includes that of the atoms that move around a dopant or vacancy, which isn't ferroelectricity. Space groups hold within 0.012 Å, and coordinations are Hoppe's effective ones. A cell's framework is the bonds of the cations on Ti's sites, up to 1.3 times each one's mean length. The cell counts as its phase while it keeps most of the ideal framework's bonds, gains few others, and keeps roughly its shape, so it may be tilted, distorted, or rebuilt around a dopant.", "known_errors": ["Against measurements, where the first method is judged by marks that were set beforehand. In these checks alone, a cell with any polar distortion counts as having a 1/ε of 0, since none of the measured crystals is ferroelectric.", "1/ε of rutile, anatase, SnO₂ and GeO₂ at room temperature, in r²SCAN+rVV10, PBEsol and the LDA: 7 values are off by a mean 27%, 31% and 21%, or with signs −23%, −31% and −19% (mark 20%). That misses.", "1/ε of rutile, titanates and BaZrO₃ under 50 K, in r²SCAN+rVV10, PBEsol and the LDA: 6 values are off by a mean 32%, 49% and 31%, or with signs −27%, −49% and −2.7% (mark 20%). That misses.", "1/ε between undoped oxides or their axes, in r²SCAN+rVV10, PBEsol and the LDA: 20 changes are off by 23%, 24% and 26% of their mean size (mark 50%); the sign is right in 20, 20 and 20 of 20 (mark 80%). That passes. Scored again afterwards, with each polar cell's own permittivity: 20 changes are off by 24%, 26% and 26% of their mean size; the sign is right in 20, 19 and 20 of 20.", "Anatase's soft mode under strain, with no measurement on strained rutile, in r²SCAN+rVV10, PBEsol and the LDA: 3 changes are off by 113%, 121% and 62% of their mean size (mark 50%); the sign is right in 3, 3 and 3 of 3 (mark 100%). That misses.", "SrTiO₃'s permittivity between ±1 MV/cm at room temperature, from a fit that is probably extrapolated, and which of two directions in rutile a field lowers more, in r²SCAN+rVV10, PBEsol and the LDA: 1 value is off by 39%, 54% and 17%, or with signs 39%, 54% and 17% (mark 30%); the sign is right in 1, 1 and 1 of 1 (mark 100%). That misses.", "Undoped oxides' soft modes at room temperature, in r²SCAN+rVV10, PBEsol and the LDA: 11 values are off by a mean 17%, 27% and 15%, or with signs −14%, −27% and −9% (mark 15%). That misses.", "Lattice constants from rutile to RuO₂, IrO₂ and SnO₂, in r²SCAN+rVV10, PBEsol and the LDA: 6 changes are off by 10%, 17% and 16% of their mean size (mark 20%); the sign is right in 6, 6 and 6 of 6 (mark 100%). That passes.", "Undoped oxides' lattice constants at room temperature, in r²SCAN+rVV10, PBEsol and the LDA: 12 values are off by a mean 0.2%, 0.3% and 1.2%, or with signs −0.2%, −0.3% and −1.2% (mark 0.5%). That passes.", "Undoped oxides' optical permittivity, which for the first method is PBEsol's on its structure, in r²SCAN+rVV10, PBEsol and the LDA: 7 values are off by a mean 15%, 16% and 15%, or with signs 15%, 16% and 15% (mark 10%). That misses.", "Undoped oxides' gaps, mostly optical ones, in HSE06, the dielectric-dependent hybrid, r²SCAN+rVV10, PBEsol and the LDA: 18 values are off by a mean 8%, 6%, 29%, 42% and 40%, or with signs −2.6%, 3.0%, −29%, −42% and −40% (mark 10%); 11 changes are off by 38%, 20%, 38%, 48% and 43% of their mean size (mark 50%); the sign is right in 10, 11, 10, 9 and 10 of 11 (mark 80%). That passes.", "Undoped rutile TiO₂ is much too soft here. Its permittivity in r²SCAN+rVV10 is about 270 along a and 440 along c, against a measured 90 and 167 at room temperature, and 115 and 251 at 4 K (Samara and Peercy). So it probably turns polar too readily with strain or dopants. In PBEsol even the stress-free crystal distorts, by its vibration at (½, ½, ¼), which the real one doesn't.", "A ferroelectric cell's permittivity is that of one frozen domain. So a dopant or strain that makes it more polar can lower it here, and yet raise it at room temperature, by bringing the Curie point nearer. No such permittivity has a check against measurements.", "A finer k-mesh moved a soft mode's force constant by up to 0.1 eV/Å² in rutile, anatase and SrTiO₃, which is about 3% of a permittivity of 100, and 30% of one of 1,000. Equivalent axes can differ by as much. Four cases were repeated whole on finer meshes, which moved their gaps by under 1%.", "In the first 63 repeats in Quantum ESPRESSO, with other potentials, PBEsol's 1/ε differed by a median 3%. Soft crystals differed more: KTaO₃'s permittivity was about 330 here and 2,500 there, and BaO's 109 and 75.", "The learned potential slightly favours polar forms. Of the first 135 cells that were searched again from another seed, two ended lower, by 1 and 4 meV per formula unit. "], "doubts": ["Some of these results are doubtful; see the notes after them."], "static_permittivity_normal_to_the_film": {"r²SCAN+rVV10": 229, "PBEsol": 147, "LDA": 221}, "static_permittivity_along_a_b_c": {"r²SCAN+rVV10": [229, 450, 342], "PBEsol": [147, 226, 144], "LDA": [221, 500, 1070]}, "mean_static_permittivity": {"r²SCAN+rVV10": 341, "PBEsol": 172, "LDA": 600}, "optical_permittivity_along_a_b_c": {"PBEsol on the r²SCAN+rVV10 structure": [7.3, 7.63, 8.66], "PBEsol": [7.1, 7.41, 8.26], "LDA": [7.39, 7.74, 8.89]}, "normal to the film": {"static_permittivity's_numerical_range": {"r²SCAN+rVV10": [216, 245], "PBEsol": [141, 154], "LDA": [209, 235]}, "permittivity_between_fields_of_±1_MV_per_cm": {"r²SCAN+rVV10": 287, "PBEsol": 172, "LDA": 216}, "polarisation_gained_in_each_field_uC_per_cm2": {"r²SCAN+rVV10": [25.37, 25.37], "PBEsol": [15.13, 15.13], "LDA": [19.02, 19.02]}, "energy_stored_in_each_field_J_per_cm3": {"r²SCAN+rVV10": [12.47, 12.47], "PBEsol": [8.21, 8.21], "LDA": [8.77, 8.77]}}, "soft_mode_along_a_b_c_per_cm": {"r²SCAN+rVV10": [118, 88, 114], "PBEsol": [142, 119, 168], "LDA": [122, 84, 67]}, "its_share_of_the_ions'_permittivity": {"r²SCAN+rVV10": [0.99, 0.99, 1.0], "PBEsol": [0.97, 0.98, 0.96], "LDA": [0.98, 0.99, 1.0]}, "the_cell's_lowest_and_highest_optical_vibration_per_cm": {"PBEsol": [51, 792]}, "gap_eV": {"r²SCAN+rVV10": 2.26, "PBEsol": 1.98, "LDA": 1.84, "HSE06": 3.43, "dielectric-dependent hybrid": 3.03}, "dielectric-dependent_hybrid's_share_of_exact_exchange": 0.127, "space_group": {"r²SCAN+rVV10": "Pnn2, with a polar distortion", "PBEsol": "Pnn2, with a polar distortion", "LDA": "Pnn2, with a polar distortion"}, "a_b_c_A": {"r²SCAN+rVV10": [4.478, 4.676, 3.01], "PBEsol": [4.495, 4.685, 2.998], "LDA": [4.437, 4.643, 2.977]}, "angles_deg": {"r²SCAN+rVV10": [90.0, 90.0, 90.0], "PBEsol": [90.0, 90.0, 90.0], "LDA": [90.0, 90.0, 90.0]}, "volume_per_formula_unit_A3": {"r²SCAN+rVV10": 31.51, "PBEsol": 31.57, "LDA": 30.66}, "mean_polar_shift_of_Ti_along_a_b_c_A": {"r²SCAN+rVV10": [0.0, 0.0, 0.077], "PBEsol": [0.0, 0.0, 0.118], "LDA": [0.0, 0.0, 0.043]}, "polarisation_of_the_ions'_shifts_by_formal_charges_uC_per_cm2": {"r²SCAN+rVV10": 15.7, "PBEsol": 24.0, "LDA": 9.0}, "as_a_film": {"normal_along_a_b_c": [1.0, 0.0, 0.0], "mean_stress_in_the_plane_GPa": {"r²SCAN+rVV10": 6.4, "PBEsol": 5.5, "LDA": 6.6}, "energy_over_the_stress-free_cell_meV_per_formula_unit": {"r²SCAN+rVV10": 26.3, "PBEsol": 22.7, "LDA": 25.4}}, "what_explains_them_in_r²SCAN+rVV10": {"by_element": {"Ti": {"mean_bond_A": 1.962, "shortest_bond_A": 1.908, "coordination": 5.9, "largest_shift_A": 0.08, "mean_PBEsol_born_charge_along_a_b_c_e": [6.08, 6.48, 7.4]}, "O": {"largest_shift_A": 0.05, "mean_PBEsol_born_charge_along_a_b_c_e": [-3.04, -3.24, -3.7]}}, "framework's_bonds": {"ideal": 48, "lost": 0, "new": 0}, "valence_edge": {"over_the_mean_potential_at_the_oxygen_cores_eV": 122.74, "elements'_shares": {"O": 0.97}}, "conduction_edge": {"over_the_mean_potential_at_the_oxygen_cores_eV": 125.0, "elements'_shares": {"Ti": 0.96}}}, "changes": {"from": "rutile TiO₂, as a (100) film at 0% biaxial strain", "1000 over the static permittivity normal to the film": {"r²SCAN+rVV10": 0.7, "PBEsol": 3.4, "LDA": -0.6, "methods_agree_on_the_sign": "no"}, "1000 over the mean static permittivity": {"r²SCAN+rVV10": -0.2, "PBEsol": 3.8, "LDA": -2.4, "methods_agree_on_the_sign": "no"}, "the permittivity between fields of ±1 MV/cm normal to the film": {"r²SCAN+rVV10": 76.0, "PBEsol": -92.0, "LDA": 40.0, "methods_agree_on_the_sign": "no"}, "the gap, in eV": {"r²SCAN+rVV10": 0.05, "PBEsol": 0.11, "LDA": 0.0, "HSE06": 0.03, "dielectric-dependent hybrid": 0.03, "methods_agree_on_the_sign": "too close to tell"}}, "r²SCAN+rVV10_structure": {"cell_A": [[4.478, 4.676, 0.0], [4.478, -4.676, 0.0], [-4.478, 0.0, -6.019]], "fractional_positions": {"Ti": "0.3707 0.8707 0.7415; 0.1207 0.6207 0.2415; 0.8707 0.3707 0.7415; 0.2457 0.2457 0.4915; 0.6207 0.1207 0.2415; 0.9957 0.9957 0.9915; 0.7457 0.7457 0.4915; 0.4957 0.4957 0.9915", "O": "0.3692 0.1815 0.7543; 0.3850 0.5728 0.7543; 0.0565 0.7442 0.5043; 0.4478 0.7600 0.5043; 0.1350 0.3228 0.2543; 0.1192 0.9315 0.2543; 0.1978 0.5100 0.0043; 0.8850 0.0728 0.7543; 0.8692 0.6815 0.7543; 0.5565 0.2442 0.5043; 0.9478 0.2600 0.5043; 0.6192 0.4315 0.2543; 0.3065 0.9942 0.0043; 0.6978 0.0100 0.0043; 0.6350 0.8228 0.2543; 0.8065 0.4942 0.0043"}}, "notes_on_the_results": {"doubts": ["The functionals differ more than twofold on the polarisation of its ions' shifts, so their static permittivities are for different states.", "In r²SCAN+rVV10, PBEsol and the LDA the cell is polar, so its permittivity may be a frozen ferroelectric's, and far from that at room temperature."]}, "run_times": ["a search with the learned potential PET-MAD, 2 runs (24 atoms): 63 to 89 s each on 16 vCPUs (AMD EPYC).", "PBEsol relaxation in VASP, 9 runs (24 atoms): 298 to 1,121 s each on 16 vCPUs (AMD EPYC, Intel Xeon).", "PBEsol forces on displaced atoms in VASP, 10 runs (24 atoms): 512 to 931 s each on 16 vCPUs (AMD EPYC, Intel Xeon).", "r²SCAN+rVV10 relaxation in VASP, 5 runs (24 atoms): 1,124 to 1,492 s each on 16 vCPUs (AMD EPYC).", "PBEsol permittivity and Born charges by perturbation theory in VASP, 3 runs (24 atoms): 822 to 1,226 s each on 16 vCPUs (AMD EPYC).", "r²SCAN+rVV10 forces on displaced atoms in VASP, 6 runs (24 atoms): 529 to 773 s each on 16 vCPUs (AMD EPYC, Intel Xeon).", "r²SCAN+rVV10 relaxation under constant forces in VASP, 2 runs (24 atoms): 1,460 to 1,819 s each on 16 vCPUs (AMD EPYC, Intel Xeon).", "r²SCAN+rVV10 levels on a fine mesh in VASP (24 atoms): 569 s on 16 vCPUs (AMD EPYC).", "PBEsol relaxation under constant forces in VASP (24 atoms): 531 s on 16 vCPUs (AMD EPYC).", "PBEsol levels on a fine mesh in VASP, 3 runs (24 atoms): 237 to 295 s each on 16 vCPUs (AMD EPYC).", "LDA relaxation in VASP, 3 runs (24 atoms): 499 to 919 s each on 16 vCPUs (AMD EPYC).", "LDA forces on displaced atoms in VASP, 3 runs (24 atoms): 286 to 867 s each on 16 vCPUs (AMD EPYC, Intel Xeon).", "LDA permittivity and Born charges by perturbation theory in VASP (24 atoms): 1,174 s on 16 vCPUs (Intel Xeon).", "LDA relaxation under constant forces in VASP (24 atoms): 308 s on 16 vCPUs (Intel Xeon).", "LDA levels on a fine mesh in VASP (24 atoms): 237 s on 16 vCPUs (AMD EPYC).", "HSE06 single point in VASP, 2 runs (24 atoms): 667 to 793 s each on 32 vCPUs (AMD EPYC).", "dielectric-dependent hybrid single point in VASP (24 atoms): 465 s on 32 vCPUs (Intel Xeon)."]}